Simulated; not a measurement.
{"formula": "LiSrAlF6", "space_group": "P-31c", "property": "relaxed structure and ground state", "method": {"name": "vdW-DF2", "program": "VASP 6.6.1", "in_general": "The crystal is relaxed with density functional theory in VASP, a plane-wave PAW code, using vdW-DF2, a nonlocal van der Waals functional, with spin. DFT starts from a learned potential's guess (PET-MAD or PET-OMat) where that lies near the starting structure, and from the starting structure too where the guess goes far. A few collinear magnetic orders are tried wherever a moment survives, and the relaxation keeps the starting symmetry unless such an order lowers it. All this is at 0 K, for perfectly ordered crystals, without zero-point energy, spin–orbit coupling or a Hubbard U. VASP gives the energies, forces and stresses, and our own optimiser moves the atoms and the cell, with the stress corrected for the finite cutoff."}, "values": {"volume_Å3_per_atom": 13.4, "density_g_per_cm3": 3.24, "formation_energy_eV_per_atom": -3.909, "band_gap_eV": 7.03, "least_direct_gap_eV": 7.06, "magnetic_order": "none"}, "structure": {"cell": {"a": 5.172, "c": 10.414}, "sites": [["Li", "2c", "1/3", "2/3", 0.25], ["Sr", "2b", 0, 0, 0], ["Al", "2d", "2/3", "1/3", 0.25], ["F", "12i", 0.0287, 0.3868, 0.6484]], "relaxed_in": "vdW-DF2", "starting_structure": "a calculated one from the Materials Project", "before_relaxation": {"space_group": "P-31c", "cell": {"a": 5.04, "c": 10.247}, "sites": [["Li", "2c", "1/3", "2/3", 0.25], ["Sr", "2b", 0, 0, 0], ["Al", "2d", "2/3", "1/3", 0.25], ["F", "12i", 0.0279, 0.3861, 0.649]]}}, "notes_on_the_results": {"notes": ["Relaxed LiSrAlF₆: space group P-31c, 18 atoms in the primitive cell, 13.40 Å³ per atom, 3.24 g/cm³", "Neighbours: Li has 6 F at 2.05 Å [LiF₆ octahedron, angles 75 to 96°]. Sr has 6 F at 2.47 Å [SrF₆ octahedron, angles 85 to 95°]. Al has 6 F at 1.85 Å [AlF₆ octahedron, angles 85 to 95°]. F has 1 Al at 1.85 Å, 1 Li at 2.05 Å and 1 Sr at 2.47 Å. The shortest Li–Al distance is 2.99 Å, Li–Sr 3.96 Å and Sr–Al 3.96 Å.", "Formation energy: −3.909 eV per atom, from bcc Li (space group Im-3m), fcc Sr (space group Fm-3m), fcc Al (space group Fm-3m) and F₂ molecules.", "Magnetism: no moments survive from a start with parallel spins.", "Band gap (vdW-DF2): 7.03 eV, indirect, from a point near k = (0.22, 0.18, 0.31) to Γ. The least direct gap is 7.06 eV, at Γ. Here k is in the reciprocal axes of the conventional cell."]}, "run_times": {"this_calculation": ["VASP, vdW-DF2 single point, 2 runs (18 atoms): 82 s (108 k-points) and 1.7 min (32 k-points, spin-polarised, light settings) on 32 vCPUs (AMD EPYC).", "The learned potential PET-OMat, finite-difference Hessian to precondition DFT's relaxation (18 atoms): 10 s on 4 vCPUs (Intel Xeon).", "VASP, vdW-DF2 relaxation (18 atoms, 32 k-points, 4 steps): 2.6 min on 32 vCPUs (AMD EPYC).", "VASP, vdW-DF2 single point with band energies (18 atoms, 48 k-points, bands at 81 k-points): 3.9 min on 32 vCPUs (AMD EPYC).", "Together these used 5.1 vCPU-hours."]}}